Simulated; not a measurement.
{"formula": "CsTlHgS2", "space_group": "P2/c", "property": "relaxed structure and formation energy", "method": {"name": "r²SCAN+rVV10", "program": "our DFT code"}, "notes": ["A learned potential took the relaxation's first steps, and DFT finished it. No distortion of lower symmetry was looked for, except any that an order of spins or orbitals brings, so the crystal may be unstable against one.", "The values with spin–orbit coupling rest on a further run, with no atom moved. All the others leave it out. In our tests on six compounds, our DFT code and VASP differed by 0.01 eV per atom on average in the coupling's effect on the formation energy.", "The hull is built from a list of measured and predicted phases of these elements, in the same method. Most of those were relaxed by a learned potential and then loosely by DFT, which in a few left the potential's cell as it was.", "Without spin–orbit coupling, which lowers free atoms of Tl, Pb, Bi and Po, the cohesive energy is too high.", "Our list of phases has no other structure of this formula, so none was compared.", "The gap in r²SCAN+rVV10 is typically 20 to 30% too narrow, by our tests."], "caution": "Some of these results are doubtful; see the notes after them.", "values": {"formation_energy_eV_per_atom": -0.67, "energy_above_hull_meV_per_atom": 55, "cohesive_energy_eV_per_atom": 2.68, "band_gap_eV": 1.62, "gap_is_direct": true, "least_direct_gap_eV": 1.62, "density_g_per_cm3": 6.33, "volume_Å3_per_atom": 31.6, "magnetic_order": "none", "formation_energy_with_spin_orbit_eV_per_atom": -0.659, "band_gap_with_spin_orbit_eV": 1.56, "least_direct_gap_with_spin_orbit_eV": 1.56, "dimensions_of_bonding": 3, "is_polar": false, "nearest_neighbours_Å": {"Hg–S": 2.37, "Tl–S": 2.83, "Cs–S": 3.5}, "neighbours": {"Cs": "8 S at 3.50 to 4.17 Å, 2 Tl at 3.97 Å and 2 Hg at 4.16 Å [distorted CsS₈ cube]", "Tl": "2 S at 2.83 Å (92° apart), 2 Hg at 3.35 Å and 2 Tl at 3.50 Å", "Hg": "2 S at 2.37 Å (180° apart) and 2 Tl at 3.35 Å [2 more S at 3.49 Å]", "S": "1 Hg at 2.37 Å, 1 Tl at 2.83 Å (Hg–S–Tl 91°) and 4 Cs at 3.50 to 4.17 Å"}, "shortest_distances_of_other_pairs_Å": {"Hg–Hg": 3.48}, "lowest_mixture_of_other_formulas": [{"formula": "Cs2Hg3S4", "space_group": "Ibam", "share_of_atoms": 0.45, "formation_energy_eV_per_atom": -0.75, "structure_is_from": "the Materials Project"}, {"formula": "Tl2S", "space_group": "P3", "share_of_atoms": 0.3, "formation_energy_eV_per_atom": -0.418, "structure_is_from": "the Materials Project"}, {"formula": "Cs2HgS2", "space_group": "Pbam", "share_of_atoms": 0.25, "formation_energy_eV_per_atom": -1.048, "structure_is_by_analogy": true}], "energy_above_that_mixture_meV_per_atom": 55}, "structure": {"cell": {"a": 7.537, "b": 6.141, "c": 6.955, "beta": 100.96}, "sites": [["Cs", "2e", 0, 0.2377, 0.25], ["Tl", "2f", 0.5, 0.0345, 0.25], ["Hg", "2b", 0.5, 0.5, 0], ["S", "4g", 0.2568, 0.286, 0.8357]], "relaxed_in": "r²SCAN+rVV10", "before_relaxation": {"source": "a calculated one from the Alexandria database", "space_group": "P2/c", "cell": {"a": 7.619, "b": 5.893, "c": 8.561, "beta": 91.96}, "sites": [["Cs", "2e", 0, 0.2756, 0.25], ["Tl", "2f", 0.5, 0.0356, 0.25], ["Hg", "2b", 0.5, 0.5, 0], ["S", "4g", 0.266, 0.2705, 0.906]]}}, "notes_on_the_results": {"notes": ["The crystal's relaxation moved far from the starting structure.", "The formation energy is relative to bcc Cs, hcp Tl, solid Hg and orthorhombic S₈.", "No moments survive from a start with parallel spins.", "The band gap is direct, at the zone-boundary point k = (0.5, 0, 0). Here k is in the reciprocal axes of the conventional cell."], "on_the_method": {"known_error": "On compounds with a large volume per atom in our tests, it missed measured formation enthalpies by 0.06 eV per atom and volumes by 1.7% on average. Its competing phases and elements may have used any of our builds. Put on one zero, their energies agreed within 0.13 meV per atom in nine of ten, but about one magnetic run in fifty ended in another state."}}, "run_times": {"relaxation_and_ground_state": ["The learned potential PET-MAD, first guess at the structure, which DFT may not use (10 atoms): 13 s on 4 vCPUs (AMD EPYC).", "Our DFT code, r²SCAN+rVV10 single point, 2 runs (10 atoms, 24 k-points): 9 s and 32 s (spin-polarised) on 4 vCPUs (Intel Xeon).", "Our DFT code, r²SCAN+rVV10 single point (10 atoms, 120 k-points): 14 s on 16 vCPUs (Intel Xeon).", "Our DFT code, r²SCAN+rVV10 relaxation, 2 runs (10 atoms): 7 s (36 k-points, 2 steps) and 16 s (24 k-points, 12 steps) on 16 vCPUs (Intel Xeon).", "Our DFT code, r²SCAN+rVV10 single point with band energies (10 atoms, 36 k-points, bands at 89 k-points): 11 s on 16 vCPUs (Intel Xeon).", "Our DFT code, r²SCAN+rVV10 single point with band energies (10 atoms, 36 k-points, bands at 23 k-points): 15 s on 4 vCPUs (Intel Xeon).", "Our DFT code, r²SCAN+rVV10+SOC single point with band energies (10 atoms, 24 k-points, bands at 11 k-points): 8 s on 16 vCPUs (Intel Xeon).", "Together these used 20 vCPU-minutes."]}}